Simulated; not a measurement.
{"formula": "ThRhSn", "space_group": "P-62m", "property": "Bader charges", "method": {"name": "r²SCAN, with Bader's analysis of the density", "program": "our DFT code", "known_error": "In our tests on over 100 crystals, our DFT code's and VASP's mean charges of an element differed by 0.01 e in the median, and by about 0.3 e at most, in perchlorates, where our DFT code's match a calculation with all the electrons."}, "notes": ["Sites are numbered by element in the order of the structure's list, and are given only where an element's atoms differ by 0.05 e or more.", "A Bader charge is not an oxidation state: in a salt it's usually smaller, and in an alloy it also counts how the atoms share the space.", "Our own script averages the atoms' charges, and gives any maximum of the density on a bond between two like atoms of a non-metal or metalloid to those atoms.", "Electrons between the atoms, as in an electride, count as an atom's unless the density has a maximum there.", "The values leave out spin–orbit coupling."], "values": {"mean_charges_e": {"Th": 1.66, "Rh": -1.38, "Sn": -0.28}, "charges_of_unlike_sites_e": {"Rh1": -1.16, "Rh2": -1.49}, "mean_basin_volumes_Å3": {"Th": 22.5, "Rh": 22.4, "Sn": 22.8}}, "structure": {"cell": {"a": 7.548, "c": 4.117}, "sites": [["Th", "3f", 0.4134, 0, 0], ["Rh", "1a", 0, 0, 0], ["Rh", "2d", "1/3", "2/3", 0.5], ["Sn", "3g", 0.7507, 0, 0.5]], "relaxed_in": "r²SCAN", "starting_structure": "a calculated one from the Materials Project"}, "ground_state": {"method": "r²SCAN", "program": "our DFT code", "energy_above_hull_meV_per_atom": 0, "magnetic_order": "none"}, "run_times": {"this_property": ["Our DFT code, r²SCAN single point with Bader charges (9 atoms, 588 k-points): 42 s on 4 vCPUs (AMD EPYC)."]}}